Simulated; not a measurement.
{"film": "organosilicate glass (SiCOH) with one methyl group to three Si", "gas": "O₂", "method": "Plane-wave PAW DFT in VASP 6.6.1, at Γ, in fixed periodic cells with one neutral molecule or atom of the gas. The learned potential PET-MAD-S 1.6, with D3, proposed the sites and paths, and chose the optimiser's steps. It knows no spin, so it was shown N₂ in place of O₂. The search can therefore miss places where O₂ takes an electron from the film or reacts with it. Any structure here was then relaxed on r²SCAN+rVV10's own forces, with a cutoff of 400 eV and VASP's standard PAW datasets for most non-metals. Those settings also gave the vibrations, and leave multiple bonds such as N₂'s about 1% too long. Energies are single points at those structures, with more accurate datasets and a cutoff of 600 eV, in r²SCAN+rVV10, rev-vdW-DF2, PBE0-D3(BJ) and r²SCAN. The last lacks long-range dispersion, and any of them may prefer another site or path than the first's. O₂ is held in its triplet. Energies have no zero-point or thermal term, unless they say so.", "cells": "The film is modelled by 5 periodic cells, with no surface, which were chosen from 12 for a low energy and a wide gap. Each was built from chosen groups, with no dangling bond, by Wooten, Winer and Weaire's bond switching on our own rough springs, at a chosen 1.72 g/cm³, so its chemistry is assumed, and a deposited film has more defects. The learned potential PET-MAD-S 1.6 then relaxed each, with or without a brief anneal, and kept whichever of 60 or more local disturbances lowered it, and r²SCAN+rVV10 relaxed it to zero stress. This case tried 5 of them, with their atoms relaxed again in VASP.", "check_against_measurements": "This case has no verdict of its own. r²SCAN+rVV10's medians, with zero-point energy, were compared with measurements by marks that were set beforehand. For He, Ne, H₂, O₂, Ar and N₂ in plain, melt-quenched amorphous SiO₂ they're 0.07 eV from silica glass's heats of solution on average, and five bind too strongly. That passes the mark of 0.1 eV, but is 64% of their mean size, so it shows little more than that they're small. SiO₂ of ordinary density that was built by bond switching does the same.", "known_errors": "These are in r²SCAN+rVV10, with percentages of the values' mean size. A case's cells scatter by 0.12 eV (33%) on average, as a standard deviation, so a median of five is itself rough. In cells of 22 films, nearly all of light elements, eight k-points, relaxing at the final settings, or single points in a second code (our DFT code) each moved the value by at most 0.006 eV (under 2%) on average, as did eight copies of the cell with one molecule, in the learned potential. A harder search from another seed found a site more than 0.05 eV lower in 1 of 30 cells, by 0.38 eV (57% of that one).", "film_alone": {"atoms_in_a_cell": {"Si": 30, "C": 10, "O": 55, "H": 30}, "density_g_per_cm3": 1.81, "median_gap_at_Γ_eV": {"r²SCAN+rVV10": 6.2, "rev-vdW-DF2": 5.37, "PBE0-D3(BJ)": 8.0, "r²SCAN": 6.34}}, "definitions": "A cell's energy of solution is that of moving one molecule or atom from the vacuum to the lowest site found in that cell, and is negative where it binds. The gas has to stay whole, with no new covalent bond, though it may bind to a metal's ion, and H₂O, NH₃, HF and H₂ to any cation. The potential relaxed it from dozens of starts in each cell, and r²SCAN+rVV10 from the lowest few of those. A real film also has rare sites that cells so small lack, which could hold the first of a gas more tightly. The gas's vibrations are harmonic, with the film held. One whose force constant is negative or under 0.05 eV/Å² is listed as soft, and is raised to that wherever it's used. The film's strain energy is that of its atoms as they stand, with the gas taken away, minus the relaxed film's. Two of the film's atoms count as bonded up to 0.33 Å beyond their covalent radii's sum, but not a metal to a metal, Si or Ge, nor two cations that only share an edge. A bond is listed as broken or made only if their distance also changes by more than 0.5 Å.", "cells_with_a_value": 5, "free_gas_in_r²SCAN+rVV10": {"bonds_Å": [1.224], "wavenumbers_per_cm": [1640]}, "median_energy_of_solution_eV": {"r²SCAN+rVV10": -0.25, "rev-vdW-DF2": -0.21, "PBE0-D3(BJ)": -0.19, "r²SCAN": -0.08}, "methods_with_dispersion_agree": {"on_the_sign": true, "spread_eV": 0.06, "as_a_percent_of_r²SCAN+rVV10's": 24}, "r²SCAN+rVV10's_median_with_the_gas's_zero-point_energy_eV": -0.24, "by_cell": {"cell 1": {"energy_above_the_free_gas_eV": {"r²SCAN+rVV10": -0.25, "rev-vdW-DF2": -0.21, "PBE0-D3(BJ)": -0.18, "r²SCAN": -0.07}, "r²SCAN+rVV10": {"zero-point_energy_above_the_free_gas's_eV": 0.02, "gas's_wavenumbers_per_cm": [50, 60, 70, 80, 90, 1630], "gas's_bonds_Å": [1.225], "nearest_contacts_Å": "O···H 2.55, O···H 2.76, O···H 2.78, O···H 2.80, O···O 3.07, O···O 3.10", "gas's_Bader_charge": -0.02, "gas's_share_of_its_free_spin": 0.99, "from_its_centre_to_the_untouched_film's_nearest_atom_Å": 2.75, "film's_largest_move_Å": "H 0.11", "film's_strain_energy_eV": 0.0, "film's_bonds_changed": "none", "gas's_atoms_from_its_centre_Å": "O -0.20 -0.13 -0.57; O 0.20 0.13 0.57", "film's_atoms_within_4_Å_of_that_centre": "H 1.04 2.33 -1.10; H -2.56 0.63 -1.14; H 2.83 -0.69 0.32; O 0.70 -2.95 0.34; O -1.89 -2.51 0.91; H 2.42 1.03 1.97; O -2.50 1.12 1.86; O -0.37 1.28 3.35; C 3.24 -1.70 0.39; Si 2.06 -2.82 1.23; Si -0.76 -3.62 0.55; C -3.48 1.10 -0.80; O -1.68 -1.12 -3.18; O 1.65 -2.23 2.68; C 1.48 3.30 -1.35; Si -3.80 0.72 0.97"}}, "cell 2": {"energy_above_the_free_gas_eV": {"r²SCAN+rVV10": -0.25, "rev-vdW-DF2": -0.18, "PBE0-D3(BJ)": -0.16, "r²SCAN": -0.07}, "r²SCAN+rVV10": {"zero-point_energy_above_the_free_gas's_eV": 0.02, "gas's_wavenumbers_per_cm": [40, 50, 80, 100, 120, 1640], "gas's_bonds_Å": [1.224], "nearest_contacts_Å": "O···H 2.66, O···H 2.91, O···H 2.95, O···O 2.97, O···H 2.99, O···O 3.03", "gas's_Bader_charge": -0.02, "gas's_share_of_its_free_spin": 0.99, "from_its_centre_to_the_untouched_film's_nearest_atom_Å": 2.65, "film's_largest_move_Å": "H 0.09", "film's_strain_energy_eV": 0.0, "film's_bonds_changed": "none", "gas's_atoms_from_its_centre_Å": "O 0.33 -0.47 0.21; O -0.33 0.47 -0.21", "film's_atoms_within_4_Å_of_that_centre": "H -2.31 -1.22 -0.79; H -0.66 -1.34 -2.53; O 0.29 1.32 2.66; O 1.97 2.28 -0.73; O 2.07 0.16 -2.36; H 0.61 -2.46 -2.00; O -3.16 1.16 0.73; C 0.21 -1.91 -2.86; H 2.30 -2.55 0.74; H 3.36 -1.24 0.17; C -3.28 -0.92 -1.19; Si 2.81 1.50 -1.90; O 2.25 -0.36 2.95; Si -3.62 0.83 -0.79; O -2.80 1.80 -1.83; Si -0.99 2.26 2.94; O -1.34 3.20 1.69; Si 1.49 -0.78 -3.56; C 3.27 -2.05 0.90"}}, "cell 3": {"energy_above_the_free_gas_eV": {"r²SCAN+rVV10": -0.26, "rev-vdW-DF2": -0.22, "PBE0-D3(BJ)": -0.19, "r²SCAN": -0.09}, "r²SCAN+rVV10": {"zero-point_energy_above_the_free_gas's_eV": 0.02, "gas's_wavenumbers_per_cm": [30, 50, 50, 70, 100, 1640], "gas's_bonds_Å": [1.224], "nearest_contacts_Å": "O···H 2.85, O···H 2.92, O···H 3.09, O···H 3.11, O···O 3.13, O···O 3.18", "gas's_Bader_charge": -0.02, "gas's_share_of_its_free_spin": 0.99, "from_its_centre_to_the_untouched_film's_nearest_atom_Å": 2.93, "film's_largest_move_Å": "H 0.15", "film's_strain_energy_eV": 0.0, "film's_bonds_changed": "none", "gas's_atoms_from_its_centre_Å": "O 0.28 0.54 0.04; O -0.28 -0.54 -0.04", "film's_atoms_within_4_Å_of_that_centre": "H 1.35 -1.76 2.04; H 2.63 -1.27 0.92; O -2.67 1.09 1.33; H -1.19 -1.31 2.83; O -0.60 1.71 2.81; O 2.21 0.05 -2.51; H -2.62 -1.99 0.70; C 2.41 -1.50 1.97; O 1.97 1.25 2.71; O 1.33 2.50 -2.23; Si 2.65 1.57 -2.17; H 0.30 -3.77 0.03; O 3.30 1.72 -0.68; Si -2.05 2.21 2.32; O 0.14 3.81 -0.16; H -2.42 2.30 -1.97; H 0.13 -0.80 3.89; Si -3.88 0.13 0.85"}}, "cell 4": {"energy_above_the_free_gas_eV": {"r²SCAN+rVV10": -0.26, "rev-vdW-DF2": -0.21, "PBE0-D3(BJ)": -0.19, "r²SCAN": -0.08}, "r²SCAN+rVV10": {"zero-point_energy_above_the_free_gas's_eV": 0.02, "gas's_wavenumbers_per_cm": ["soft", 30, 60, 70, 110, 1640], "gas's_bonds_Å": [1.224], "nearest_contacts_Å": "O···H 2.76, O···O 3.05, O···O 3.06, O···O 3.10, O···H 3.17, O···H 3.26", "gas's_Bader_charge": -0.01, "gas's_share_of_its_free_spin": 0.99, "from_its_centre_to_the_untouched_film's_nearest_atom_Å": 2.71, "film's_largest_move_Å": "O 0.07", "film's_strain_energy_eV": 0.0, "film's_bonds_changed": "none", "gas's_atoms_from_its_centre_Å": "O 0.16 0.57 -0.15; O -0.16 -0.57 0.15", "film's_atoms_within_4_Å_of_that_centre": "H -1.14 0.69 2.40; O 0.68 -0.72 -2.87; O 1.81 1.61 2.26; H 2.18 -2.20 -1.24; O 3.25 -0.12 0.85; O -0.42 1.63 -2.96; O -2.48 -0.43 -2.42; H -2.75 1.27 1.98; C -2.00 1.26 2.78; H 2.65 1.52 -2.03; Si 3.12 1.42 1.32; Si 0.83 0.78 -3.52; O -2.73 2.03 -1.67; H 3.03 -0.94 -2.15; O 2.98 2.44 0.06; C 3.17 -1.79 -1.47"}}, "cell 5": {"energy_above_the_free_gas_eV": {"r²SCAN+rVV10": -0.25, "rev-vdW-DF2": -0.23, "PBE0-D3(BJ)": -0.19, "r²SCAN": -0.08}, "r²SCAN+rVV10": {"zero-point_energy_above_the_free_gas's_eV": 0.02, "gas's_wavenumbers_per_cm": ["soft", 40, 60, 70, 70, 1630], "gas's_bonds_Å": [1.226], "nearest_contacts_Å": "O···H 2.65, O···H 2.85, O···H 2.96, O···H 3.03, O···H 3.04, O···O 3.21", "gas's_Bader_charge": -0.01, "gas's_share_of_its_free_spin": 1.0, "from_its_centre_to_the_untouched_film's_nearest_atom_Å": 2.56, "film's_largest_move_Å": "H 1.83", "film's_strain_energy_eV": 0.0, "film's_bonds_changed": "none", "gas's_atoms_from_its_centre_Å": "O -0.27 0.49 -0.24; O 0.27 -0.49 0.24", "film's_atoms_within_4_Å_of_that_centre": "H 1.76 1.02 1.84; H -1.11 -1.63 -1.98; H -2.40 -1.75 0.40; H -3.21 -0.19 0.12; O -1.77 -0.20 2.90; H 3.18 -1.22 0.69; C -3.26 -1.13 0.68; O 1.87 -0.83 -2.92; C 2.26 1.98 1.97; O 0.73 3.53 0.10; C -0.78 -1.97 -2.96; O 0.73 2.81 -2.42; O -1.84 2.20 -2.50; Si 0.44 -0.83 -3.72; O -0.08 0.70 -3.79; O -0.36 3.06 2.37; H 3.08 2.04 1.24; Si 1.07 3.36 1.68"}}}, "run_times": ["r²SCAN+rVV10 relaxation and vibrations of the free gas, in VASP (2 atoms): 442 s on 16 vCPUs (AMD EPYC).", "single points in r²SCAN+rVV10, then rev-vdW-DF2, then r²SCAN, then PBE0-D3(BJ), in VASP, 16 runs (2 to 127 atoms): 340 to 3,336 s each on 16 vCPUs (AMD EPYC, Intel Xeon).", "r²SCAN+rVV10 relaxation of the film alone, in VASP, 10 runs (125 atoms): 247 to 1,317 s each on 16 vCPUs (AMD EPYC, Intel Xeon).", "the search for sites and paths with the learned potential PET-MAD-S 1.6, 5 runs (127 atoms): 3,622 to 7,016 s each on 16 vCPUs (AMD EPYC).", "r²SCAN+rVV10 relaxation of the gas at a site, in VASP, 20 runs (127 atoms): 538 to 1,222 s each on 16 vCPUs (AMD EPYC, Intel Xeon).", "r²SCAN+rVV10 search for the saddle at a top, in VASP, 41 runs (127 atoms): 689 to 8,166 s each on 16 vCPUs (AMD EPYC, Intel Xeon).", "r²SCAN+rVV10 relaxations from both sides of the highest top, in VASP, 5 runs (127 atoms): 2,382 to 3,316 s each on 16 vCPUs (AMD EPYC).", "single points in r²SCAN+rVV10, in VASP, 10 runs (125 atoms): 170 to 437 s each on 16 vCPUs (AMD EPYC, Intel Xeon).", "r²SCAN+rVV10 vibrations of the gas in the held film, in VASP, 10 runs (127 atoms): 989 to 2,422 s each on 16 vCPUs (AMD EPYC, Intel Xeon)."]}